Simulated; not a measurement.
{"formula": "Y4GeP3", "space_group": "Pm-3m", "property": "electric field gradients and quadrupole couplings", "method": {"name": "r²SCAN", "program": "dft", "known_error": "In our tests on 74 crystals, 83 quadrupole couplings of various elements lay typically 10% from the measured ones, and within 25% four times in five, though small ones can be far off."}, "notes": ["The gradients are for atoms at rest. Vzz is the tensor's principal value of largest size. A site's number counts its element's sites in the structure's order."], "caution": "Some of these results are doubtful; see the notes after them.", "structure": {"cell": {"a": 5.728}, "sites": [["Y", "1a", 0, 0, 0], ["Y", "3c", 0, 0.5, 0.5], ["Ge", "1b", 0.5, 0.5, 0.5], ["P", "3d", 0.5, 0, 0]], "relaxed_in": "r²SCAN", "starting_structure": "a calculated one from the Alexandria database"}, "values": {"sites": {"Y1": {"Vzz_1e21_V_per_m2": 0.0}, "Y2": {"Vzz_1e21_V_per_m2": 0.56, "asymmetry": 0.0}, "Ge": {"Vzz_1e21_V_per_m2": 0.0}, "P": {"Vzz_1e21_V_per_m2": -0.69, "asymmetry": 0.0, "Vzz_axis": "along ⟨100⟩ (towards a neighbouring Y)"}}}, "ground_state": {"method": "r²SCAN", "program": "dft", "energy_above_hull_meV_per_atom": 77, "magnetic_order": "none"}, "notes_on_the_results": {"notes": ["Among the atoms of P, Vzz lies along 3 different directions.", "By Löwdin's projections, P's p orbital along the axis of Vzz holds 1.38 electrons, and the two across it 1.35 each on average. These counts move charge from anions to cations, so they compare only between sites with like neighbours, and to about 0.03 electron. In our tests an imbalance of under 0.2 electron followed the gradient poorly.", "At Y2, a coarser mesh of k-points may change the gradient by up to a quarter, or by 0.04 × 10²¹ V/m² where it is small."]}, "run_times": {"this_property": ["r²SCAN single point with electric field gradients, 2 runs (8 atoms): 15 s (11×11×11 k-mesh) and 25 s (2,000 k-points) on 4 vCPUs (Intel Xeon).", "r²SCAN single point (8 atoms, 500 k-points): 13 s on 4 vCPUs (Intel Xeon).", "Together these used 3.5 vCPU-minutes."]}}